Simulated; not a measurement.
{"formula": "YAl7N8", "space_group": "Cm", "property": "point defect", "of": {"defect": "Mg on Y's site"}, "method": {"name": "HSE06 supercell at one k-point, with the atoms held where r²SCAN left them after a search in PBEsol, and corrected for its size", "program": "VASP 6.6.1, with our DFT code for the band gap and the permittivities, and pydefect 0.10.1 for the correction", "known_error": "Only two deep acceptors' levels were checked, which were 0.06 and 0.13 eV deeper than measured; it binds localised holes less deeply than our study in r²SCAN, by up to 2 eV in the widest gaps."}, "notes": ["Charges from +1 to −1 were calculated, in a supercell of 64 atoms whose images lie 9.8 Å apart. There, at one mean-value k-point, away from Γ, VASP relaxed seven defect structures with PBEsol, and then, with r²SCAN, the best at each charge that the defect held. A relaxation stops, often at its first step in the second functional, once it is predicted to gain under 4 meV more in the first or 8 meV in the second, and that gain is counted. One that runs out of steps may have up to 50 meV left. The size correction (after Kumagai and Oba) uses a static permittivity of 8.8 to 10.2 by axis.", "Only the nearest neighbours are listed, so longer bonds may be left out.", "The remaining notes are on the crystal's structure and ground state.", "The gap in r²SCAN is typically 20 to 30% too narrow, by our tests."], "caution": "Some of these results are doubtful; see the notes after them.", "values": {"host_band_gap_eV": 4.53, "stable_charges": [0, -1], "further_charges_may_be_stable": true, "transition_levels": [{"charges": "0/-1", "above_valence_band_eV": 0.62, "below_conduction_band_eV": 3.91}]}, "structure": {"cell": {"a": 10.182, "b": 6.377, "c": 7.505, "beta": 132.21}, "sites": [["Y", "2a", 0, 0, 0], ["Al", "2a", 0.0957, 0, 0.6747], ["Al", "2a", 0.5066, 0, 0.017], ["Al", "2a", 0.5782, 0, 0.6701], ["Al", "4b", 0.2526, 0.2555, 0.5069], ["Al", "4b", 0.3453, 0.2474, 0.1841], ["N", "2a", 0.219, 0, 0.0078], ["N", "2a", 0.285, 0, 0.6752], ["N", "2a", 0.7011, 0, 0.0124], ["N", "2a", 0.7467, 0, 0.6391], ["N", "4b", 0.0348, 0.2706, 0.1953], ["N", "4b", 0.4445, 0.2547, 0.5126]], "relaxed_in": "r²SCAN", "starting_structure": "an ordered model of a disordered alloy, made by putting other elements into a structure from the Materials Project or the Crystallography Open Database and relaxing it with the learned potential PET-OMat"}, "ground_state": {"method": "r²SCAN", "program": "our DFT code", "energy_above_hull_meV_per_atom": 152, "magnetic_order": "none"}, "notes_on_the_results": {"notes": ["VASP then ran HSE06 on three of the defect's structures and on the perfect cell, with the atoms held. Those are the states that were stable in r²SCAN or might become so, and the hybrid hasn't tested any other charge. The valence-band top is the perfect cell's highest level, moved by r²SCAN's step from its k-point to the true top, and the gap of 4.5 eV is HSE06's by our DFT code.", "As the Fermi level rises through the gap, the defect's charge goes from 0 to −1. (0/−1) lies 0.62 eV above the valence-band top and 3.91 eV below the conduction-band bottom. No positive state was found to be stable in the gap (but no starting structure put a second hole into the first one's distortion).", "Counting from the valence-band top, the study from r²SCAN's energies, in the same gap, has (0/−1) at 0.89 eV. That study's energy at a charge of 0 isn't plain r²SCAN's, whose self-interaction tends to spread a carrier. The trapped hole's energy is taken from its orbital, as calculated in the same structure without that carrier.", "At a charge of −1, it has 4 N at 2.00 to 2.06 Å, where Y had 4 N at 2.13 to 2.19 Å. At a charge of 0, with one unpaired electron and 60% of the atoms' spin on one N, it has 4 N at 1.98 to 2.13 Å, where Y had 4 N at 2.13 to 2.19 Å.", "With self-interaction taken out, the study in r²SCAN traps a hole 0.89 eV from the valence-band top, at a charge of 0. Methods can differ by half an eV or more on such a carrier, even on one structure.", "HSE06 often makes so wide a gap too narrow, by a few tenths of an eV or, in the widest, by over 2 eV, so levels may lie further from one edge or both than is given, and one just inside the true gap may be missed."]}, "run_times": {"this_property": ["Our DFT code, r²SCAN single point (16 atoms, 45 k-points): 6 s on 4 vCPUs (AMD EPYC).", "Our DFT code, HSE06 single point with band energies (16 atoms, 3×3×3 k-mesh, bands at 1 k-point): 25 s on 16 vCPUs (AMD EPYC).", "Our DFT code, r²SCAN single point with band energies (16 atoms, 108 k-points, bands at 4 k-points): 12 s on 4 vCPUs (AMD EPYC).", "Our DFT code, r²SCAN DFPT Γ-point phonons, permittivity and Born charges with their ground state (16 atoms, 45 k-points, 45-point k-mesh for the density and further k-points of its own for the field's response): 26 s on 16 vCPUs (AMD EPYC).", "pydefect, finite-size charge corrections, 12 runs: 2 to 3 s each on 4 vCPUs (AMD EPYC), summing to 27 s.", "Its runs, timed or not, include those on the perfect crystal, and the semilocal search for the defect's structures."]}}